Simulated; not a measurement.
{"formula": "(NH4)2Co(SO4)2·6H2O", "space_group": "P2_1/c", "property": "magnetic ground state among collinear orders", "method": {"name": "r²SCAN+U+rVV10 (U = 2.3 eV on Co)", "program": "dft", "known_error": "On oxides and halides with a U in our tests, it told rightly whether a magnet has a net moment or is an antiferromagnet in 158 of 184, missed measured ordered moments by 0.3 μB on average, and gave an order to 10 of 11 that really have none. Its competing phases and elements may have used any of our builds. Put on one zero, their energies agreed within 0.13 meV per atom in nine of ten, but about one magnetic run in fifty ended in another state."}, "notes": ["The moments are spins alone, and a site's is that within a sphere whose radius is about 0.4 of its atom's shortest bond.", "In our tests on oxides, the gap in r²SCAN with a U missed measured ones by 0.5 eV on average, and was about as often too wide as too narrow."], "caution": "Some of these results are doubtful; see the notes after them.", "values": {"magnetic_order": "ferromagnetic", "kind_of_order_is_decided_in_this_method": false, "net_moment_μB_per_formula_unit": 3.0, "magnetisation_T": 0.11, "site_moments_μB": {"Co": 2.65}}, "structure": {"cell": {"a": 6.232, "b": 12.236, "c": 9.062, "beta": 107.18}, "sites": [["N", "4e", 0.3522, 0.1617, 0.6435], ["H", "4e", -0.0095, 0.1901, 0.8575], ["H", "4e", 0.0595, 0.5971, 0.7684], ["H", "4e", 0.089, 0.1193, 0.2608], ["H", "4e", 0.1889, 0.1714, 0.576], ["H", "4e", 0.3162, 0.0857, 0.2291], ["H", "4e", 0.3271, 0.6478, 0.5245], ["H", "4e", 0.343, 0.5593, 0.405], ["H", "4e", 0.3767, 0.0808, 0.6774], ["H", "4e", 0.3875, 0.2115, 0.7385], ["H", "4e", 0.4536, 0.1818, 0.5756], ["Co", "2a", 0, 0, 0], ["S", "4e", 0.2671, 0.6278, 0.0843], ["O", "4e", 0.032, 0.1155, 0.8375], ["O", "4e", 0.0582, 0.6734, 0.1075], ["O", "4e", 0.1611, 0.109, 0.1795], ["O", "4e", 0.2161, 0.5591, 0.9456], ["O", "4e", 0.3051, 0.5696, 0.5015], ["O", "4e", 0.3884, 0.5618, 0.2217], ["O", "4e", 0.4164, 0.7202, 0.0703]], "relaxed_in": "r²SCAN+U+rVV10 (U = 2.3 eV on Co)", "starting_structure": "a measured one from the Crystallography Open Database"}, "ground_state": {"method": "r²SCAN+U+rVV10", "program": "dft", "energy_above_hull_meV_per_atom": 0}, "notes_on_the_results": {"notes": ["The lowest orders that were compared lie within 1 meV per magnetic atom of each other, so in this method the crystal would order only below about 10 K, if at all, unless other pairs of spins couple more strongly.", "The magnetic order is undecided, since the lowest states are too close to rank with confidence. One of them has opposed spins and no net moment, and the values are for another.", "This is the lowest state found from seven collinear starts. With the full k-points, and relaxed only where that promised a gain, the best other state, in which the share of Co–Co pairs that are opposed is none at 6.23 Å and all at 7.61 Å, lies within 0.1 meV per Co of it.", "The electrons with a U may settle in several states, and this is the lowest that a search found in this cell."]}}